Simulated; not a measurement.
{"fragment": "Ir(MeCp)(cod)", "formula": "IrC14H19", "abbreviations": {"MeCp": "methylcyclopentadienyl, C6H7", "cod": "1,5-cyclooctadiene, C8H12"}, "face": "Ir(111)", "about": "Part of a network of reactions for the thermal atomic layer deposition of Ir on itself. The slab was cut from the crystal at rev-vdW-DF2's lattice (a = 3.859 Å), and is 11.1 Å thick, with its lowest 67% of atoms held. In rev-vdW-DF2's tests of this slab with Cl, CO and an adatom, a finer k-mesh than the energies' moved an energy of adsorption by up to 0.02 eV (1.0%), a wider cell (where the site was the same) by 0.05 eV (2.3%), and more held layers by 0.06 eV (2.9%), where the percentages are of those energies' mean size.", "method": "Plane-wave PAW DFT. rev-vdW-DF2 made the structures and vibrations, from starts that learned potentials proposed, and r²SCAN+rVV10, optB88-vdW and RPBE are single points on those structures. optB88-vdW is close kin to rev-vdW-DF2, so their agreement shows little, and RPBE has no dispersion, so it binds large fragments too weakly. A star marks what is adsorbed. Each fragment is alone in its cell on a clean face, where a film that grows is crowded and rough. Energies are electronic, with no zero-point energy unless they say so. The slab is Ir150, with its lowest 100 atoms held, in a cell of 1.61 nm² by 32.5 Å, with a dipole correction. Its k-mesh is 2×2 shifted for structures and 3×3 shifted for energies, which are extrapolated from a Gaussian smearing of 0.2 eV. Each energy had a search for lower electronic states. rev-vdW-DF2's also tested for a magnet, and the other methods have spin only where it found one. Free molecules and solids were relaxed in rev-vdW-DF2 too, in cells and meshes of their own, and each method has one cutoff for them and the slab. Atoms count as bonded within 1.22 times the sum of their covalent radii plus 0.1 Å, and hollows of different stacking aren't told apart. Wavenumbers are with the slab held still, so by the reduced mass the stretch of a bond to one of its atoms is too low, by up to about half where that atom is much the lighter.", "search": "The learned potential PET-MAD relaxed 112 starts, which were made by bringing the free molecule down onto the face, so a form that lies behind a barrier isn't among them. It then tried 96 changes to the lowest. Another learned potential relaxed 144 more starts. DFT relaxed 4 of the proposed structures. Its metal stayed off the slab. ", "known_errors": ["Against 9 binding energies of H, O and small molecules on Ru, Rh and Ir, derived from measurements, the mean absolute error was 0.33 eV (29% of the mean size) in rev-vdW-DF2, 0.49 (43%) in r²SCAN+rVV10, 0.33 (29%) in optB88-vdW and 0.29 (25%) in RPBE. In rev-vdW-DF2, all of them were too strong. RPBE's error is mostly that of NH₃ and two alkanes, which it binds too weakly or not at all. In rev-vdW-DF2, 7 differences between them of over 0.2 eV (0.61 on average) were 25% off, and 100% had the right sign. So rev-vdW-DF2 missed our pass mark (0.2 eV and 25%, with differences under 50% off and 85% right in sign). Trends between faces are barely tested. No measured case had a halogen, a precursor or a large ligand, or was on Mo or a compound.", "In all 26 whole reactions that were checked against tabulated enthalpies (of metal halides, carbonyls and RuO₄), all four methods put the way from the gaseous precursor to the film too far uphill, by a mean 1.6 to 1.9 eV a molecule (47% to 57% of the mean size). Their spread doesn't show this error, and how it's shared among the steps is unknown.", "A random 75 early fragments were searched again, about three times as hard and from another seed. In rev-vdW-DF2 that found a state over 0.1 eV lower (3% of a mean formation energy) in 6 of them, by at most 0.8 eV. The larger ones among them had had about 50 to 65 starts on PET-MAD, where later ones have 112."], "adsorption_energy_eV": {"reaction": "Ir(MeCp)(cod)(g) → Ir(MeCp)(cod)*", "rev-vdW-DF2": -1.29, "r²SCAN+rVV10": -1.65, "optB88-vdW": -1.37, "RPBE": 0.44, "range": "2.09 eV, 176% of their mean size (0.36 eV without RPBE)", "signs": "differ, but only by RPBE's"}, "formation_energy_eV": {"reaction": "Ir(solid) + 14 CH4(g) → Ir(MeCp)(cod)* + 18.5 H2(g)", "rev-vdW-DF2": 13.5, "r²SCAN+rVV10": 14.94, "optB88-vdW": 13.41, "RPBE": 17.29, "range": "3.88 eV, 26% of their mean size (1.53 eV without RPBE)", "signs": "agree"}, "desorption": {"about": "Whole, by detailed balance with an ideal gas, assuming that every collision sticks with no barrier, on 15 sites a nm². It may react sooner. The adsorbate's atoms vibrate harmonically on a rigid slab, with imaginary modes and those under 50 cm⁻¹ raised to that, which understates the entropy of what is loosely bound.", "°C": [200, 300, 400], "rev-vdW-DF2_zero_point_change_on_adsorbing_eV": -0.1, "free_energy_of_adsorption_at_10_Pa_eV": {"rev-vdW-DF2": [0.04, 0.33, 0.62], "r²SCAN+rVV10": [-0.31, -0.02, 0.27], "optB88-vdW": [-0.03, 0.26, 0.55]}, "log10_rate_constant_per_s": {"rev-vdW-DF2": [4.1, 6.5, 8.2], "r²SCAN+rVV10": [0.3, 3.4, 5.6], "optB88-vdW": [3.3, 5.9, 7.6], "range": [3.8, 3.1, 2.6]}, "unbound_at_this_structure_or_too_weakly_bound_for_a_rate_in": ["RPBE"]}, "in_rev-vdW-DF2": {"bonded": "C to 1 Ir", "bonds_to_the_slab_Å": {"C11–Ir(s)": [2.11]}, "own_bonds_Å": {"Ir1–C6": 2.35, "C2–C6": 1.49, "Ir1–C7": 2.31, "C6–C7": 1.43, "Ir1–C9": 2.21, "C7–C9": 1.42, "Ir1–C11": 2.26, "C9–C11": 1.48, "Ir1–H12": 1.94, "C11–H12": 1.27, "Ir1–C13": 2.23, "C6–C13": 1.42, "C11–C13": 1.48, "Ir1–C15": 2.14, "Ir1–C17": 2.14, "C15–C17": 1.43, "C17–C19": 1.52, "C19–C22": 1.54, "Ir1–C25": 2.13, "C22–C25": 1.51, "Ir1–C27": 2.13, "C25–C27": 1.44, "C27–C29": 1.53, "C15–C32": 1.51, "C29–C32": 1.54}, "bader_charge_e": 0.36, "bader_charges_e": {"Ir1": 0.56, "C2": 0.05, "C6": -0.04, "C7": -0.07, "C9": -0.11, "C11": -0.18, "C13": -0.12, "C15": -0.08, "C17": -0.09, "C19": 0.04, "C22": 0.04, "C25": -0.09, "C27": -0.09, "C29": 0.05, "C32": 0.06}, "work_function_eV": {"clean": 5.75, "with_it": 4.11}, "d_band_centre_of_the_bonded_atoms_when_clean_eV": -2.13, "largest_move_of_a_slab_atom_Å": 0.12, "wavenumbers_cm-1": "24 29 46 47 66 82 99 109 142 171 188 192 203 246 269 299 311 335 353 392 398 401 481 487 507 528 571 598 627 640 678 695 778 794 803 819 829 833 848 863 876 886 899 911 945 960 975 978 986 994 997 1003 1013 1031 1056 1077 1135 1142 1153 1167 1188 1197 1216 1225 1244 1271 1284 1302 1312 1320 1339 1346 1354 1366 1382 1403 1419 1428 1433 1434 1443 1457 1465 1629 2760 2887 2906 2915 2950 2950 2953 2958 2984 2987 2996 3005 3013 3016 3032 3091 3098 3131", "poses_and_their_eV_above_it_on_the_structures_mesh": [["C to 1 Ir", 0.0], ["C to 1 Ir", 0.03], ["no bond to the slab", 0.1]], "structure_Å": "Ir1 0.00 0.00 3.98; C2 0.65 -3.07 5.46; H3 0.94 -2.67 6.44; H4 1.21 -4.01 5.30; H5 -0.42 -3.33 5.48; C6 0.95 -2.11 4.36; C7 1.99 -1.12 4.35; H8 2.67 -0.91 5.17; C9 1.97 -0.45 3.09; H10 2.65 0.34 2.77; C11 0.94 -1.06 2.22; H12 0.08 -0.14 2.05; C13 0.27 -2.03 3.11; H14 -0.57 -2.65 2.82; C15 0.42 1.79 5.07; H16 1.50 1.95 5.12; C17 -0.21 2.13 3.83; H18 0.45 2.49 3.03; C19 -1.65 2.62 3.72; H20 -1.72 3.30 2.85; H21 -1.91 3.22 4.60; C22 -2.64 1.46 3.52; H23 -2.82 1.34 2.43; H24 -3.64 1.69 3.95; C25 -2.13 0.14 4.04; H26 -2.58 -0.74 3.56; C27 -1.62 -0.03 5.37; H28 -1.70 -1.04 5.80; C29 -1.63 1.11 6.39; H30 -2.44 1.81 6.15; H31 -1.86 0.71 7.39; C32 -0.27 1.83 6.42; H33 -0.39 2.88 6.76; H34 0.39 1.34 7.15; Ir(s) 0.97 -1.12 0.11"}, "run_times": ["a search for a fragment's poses with the learned potential PET-MAD (184 atoms): 1,918 s on 16 vCPUs (AMD EPYC).", "relaxations with a learned potential, and not DFT (184 atoms): 50 s on one shared H100.", "rev-vdW-DF2 relaxation of a slab, 5 runs (150 to 184 atoms): 177 to 2,280 s each on 16 vCPUs (AMD EPYC).", "a run of the DFT code that needed more memory, 2 runs (150 to 184 atoms): 257 to 414 s each on 16 vCPUs (AMD EPYC).", "rev-vdW-DF2 single point on a slab, with a search for lower electronic states, 2 runs (150 to 184 atoms): 979 to 1,298 s each on 32 vCPUs (AMD EPYC).", "r²SCAN+rVV10 single point on a slab, with a search for lower electronic states, 2 runs (150 to 184 atoms): 796 to 1,347 s each on 16 vCPUs (AMD EPYC).", "optB88-vdW single point on a slab, with a search for lower electronic states, 2 runs (150 to 184 atoms): 234 to 349 s each on 16 vCPUs (AMD EPYC).", "RPBE single point on a slab, with a search for lower electronic states, 2 runs (150 to 184 atoms): 158 to 384 s each on 16 vCPUs (AMD EPYC).", "rev-vdW-DF2 single point on a slab, with a search for lower electronic states (150 atoms): 92 s on 16 vCPUs (AMD EPYC).", "rev-vdW-DF2 force constants of an adsorbate by finite differences in the DFT code, 6 runs (184 atoms): 2,394 to 3,674 s each on 16 vCPUs (AMD EPYC)."]}